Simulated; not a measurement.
{"formula": "AgCuZnSnSe4", "space_group": "I-4", "property": "lattice thermal conductivity", "of": {"temperature_K": 600}, "method": {"name": "the phonons' Boltzmann equation with three-phonon, four-phonon and isotope scattering, and wave-like tunnelling between branches, on forces from r²SCAN+rVV10", "program": "The DFT code, phono3py 4.13 and FourPhonon 1.3, with our own scripts for the force constants", "known_error": "In our tests near 300 K, some in PBEsol, crystals that were too anharmonic for this method or had imaginary modes came out at 0.3 to 4 times the measured value."}, "notes": ["Ag and Cu are ordered here on sites with like surroundings, over which a real sample may mix them at random. The conductivity is the ordered model's. Scattering by disorder is left out, so the disordered alloy's may be several times lower, above all where it mixes unlike masses.", "Wavevectors q are in the reciprocal axes of the conventional cell.", "The values leave out spin–orbit coupling.", "The remaining notes are on the crystal's structure and ground state.", "r²SCAN+rVV10 puts Cu's and Ag's filled d levels too high, so such a compound's gap is typically 0.6 to 1.1 eV too narrow, and can close."], "caution": "Some of these results are doubtful; see the notes after them.", "structure": {"cell": {"a": 5.804, "c": 11.531}, "sites": [["Ag", "2a", 0, 0, 0], ["Cu", "2c", 0, 0.5, 0.25], ["Zn", "2b", 0, 0, 0.5], ["Sn", "2d", 0, 0.5, 0.75], ["Se", "8g", 0.2257, 0.2497, 0.3727]], "relaxed_in": "r²SCAN+rVV10", "starting_structure": "a calculated one from the Open Quantum Materials Database"}, "values": {"conductivity_W_per_m_K": null}, "ground_state": {"method": "r²SCAN+rVV10", "program": "dft", "energy_above_hull_meV_per_atom": 21, "magnetic_order": "none"}, "notes_on_the_results": {"notes": ["The conductivity isn't settled, since in displacements as large as thermal motion's at 600 K the cubic forces are 32.9% of the harmonic ones, and we trust force constants of the lattice at rest only up to 30%. The fitted force constants give no imaginary phonon.", "Its phonons' widths are on average 11.2% of their frequencies, where we trust this perturbation theory only up to 8%. Without four-phonon scattering, whose calculated rates are unsure once they are so high, the mean width would be 7.4%. The solution itself came to 0.88 W/(m K), as a mean over directions. That and the figures below may be far off, and count as no values. In our tests, crystals that were too anharmonic mostly came out at 0.4 to 0.9 times their measured conductivities, but CuI at 4 times. The force constants were fitted to the forces in 178 randomly displaced supercells, without the long-range forces of Born charges, for which the crystal's gap in r²SCAN+rVV10 is too narrow.", "By direction, the solution came to 0.87 W/(m K) in the plane of a and b, and 0.88 along c.", "The heat capacity is 1.69 MJ/(m³ K). In displacements as large as classical thermal motion's, the cubic forces are 33% of the harmonic ones. The strongest bonds set that figure, which says little of a loosely held atom. Over all the modes, most of which carry little heat, the phonons' widths are on average 11.2% of their frequencies, and would be 7.4% without four-phonon scattering. Four-phonon collisions make 42% of the scattering of those that carry the heat.", "Half of the heat is carried by phonons below 22 cm⁻¹, and nine tenths below 81, in a spectrum that reaches 232 and whose widest gap runs from 148 to 165. Half is carried by free paths of over 24 nm, in modes that hold 0.36% of the heat capacity. Half is carried by phonons that are faster than 1.8 km/s, and half by those that live longer than 14 ps. These medians follow whichever modes still carry the heat, so more scattering can raise them.", "By frequency, 38% of the heat is carried below 20 cm⁻¹, and from there, in steps of 10 cm⁻¹, the shares are 25, 8, 4, 6, 6, 3, 4 and 3%, with 4% above 100. By branch, counted from the lowest at each wavevector, the first 6 carry 31, 24, 16, 3, 3 and 4%, and the other 18 together 17%.", "These are the 8 modes with the largest shares of the heat on this mesh of 1,210 wavevectors, each with its number of equivalent wavevectors, its frequency, speed and lifetime, and their joint share: branch 3 at q = (1/11, 0, 0), ×4, 19 cm⁻¹, 3.6 km/s, 24 ps, 5.5%; branch 3 at q = (0, 0, 1/5), ×2, 21 cm⁻¹, 3.6 km/s, 40 ps, 5.2%; branch 1 at q = (1/11, 0, 0), ×4, 11 cm⁻¹, 2.0 km/s, 63 ps, 4.7%; branch 1 at q = (1/11, 0, 1/5), ×8, 11 cm⁻¹, 1.4 km/s, 72 ps, 4.6%; branch 2 at q = (1/11, 0, 0), ×4, 12 cm⁻¹, 2.1 km/s, 50 ps, 4.0%; branch 2 at q = (1/11, 0, 1/5), ×8, 16 cm⁻¹, 2.0 km/s, 28 ps, 3.5%; branch 3 at q = (1/11, 0, 1/5), ×8, 30 cm⁻¹, 3.4 km/s, 7.5 ps, 2.8%; branch 1 at q = (1/11, 1/11, 1/5), ×8, 15 cm⁻¹, 1.5 km/s, 36 ps, 2.3%. The modes nearest Γ also stand for the longer waves that the mesh misses, so their shares, and those of the lowest frequencies, depend on the mesh. The four-phonon rates are sampled at random, so the lifetime and share of a mode that is scattered mostly that way can be far off.", "It would be 70% higher without four-phonon scattering, the same with one isotope of each element, and the same by relaxation times, which treat every collision as resisting the flow. Tunnelling between modes gives 20% of it, or 0.17 W/(m K), which is left out of the shares of the heat above. Our own correction for the longest sound waves, which phono3py's mesh samples poorly, gives 13% of the conductivity. In grains of 100 nm, whose walls scatter every phonon, it is 0.68 W/(m K), or 77% as much. Of the heat in those grains, tunnelling aside, half is carried below 29 cm⁻¹ and nine tenths below 89, and the lowest three branches carry 61%. With the bulk crystal's tunnelling, the conductivity within such a grain is 0.69 W/(m K) along a, 0.69 along b and 0.65 along c. Tunnelling isn't calculated again for the mean values without four-phonon scattering, with one isotope of each element and in grains, but is held at 0.17 W/(m K).", "By the fitted force constants, the lowest optical mode at Γ is 38 cm⁻¹, moving the atoms mostly perpendicular to c, with 41% of its kinetic energy on Ag, 32% on Se and 17% on Cu; and the lowest mode of the waves that double the cell, at q = (1/2, 1/2, 0), is 31 cm⁻¹, moving the atoms mostly perpendicular to c, with 55% of its kinetic energy on Ag and 35% on Se. Under 40 cm⁻¹ the fit can be off by tens of cm⁻¹, and can hide a weak instability.", "At 600 K its phonons are strongly damped. Heat then also shifts their frequencies, which is left out, and can change the value by a third or more.", "A separate calculation of its harmonic spectrum, by frozen waves, found no imaginary mode at its own wavevectors."]}, "run_times": {"this_property": ["Drawing of randomly displaced supercells: 1 s on 4 vCPUs (AMD EPYC).", "r²SCAN+rVV10 single point, 182 runs: from 20 s (32 atoms, 24 k-points) to 1.8 min (40 atoms, 20 k-points) on 16 vCPUs (AMD EPYC), summing to 1.7 h.", "phono3py and FourPhonon, phonon Boltzmann transport with three-phonon scattering and randomly sampled four-phonon processes, after a fit of force constants to given forces (8 atoms, 1,210 three-phonon q-points): 4.0 min on 16 vCPUs (AMD EPYC).", "Together these used 28 vCPU-hours."]}}